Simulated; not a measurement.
{"reaction": "Al(NMe2) → Al + NMe2", "what": "Loss of NMe2 from (dimethylamido)aluminium as a radical, in the gas", "ligands": {"NMe2": "dimethylamido"}, "about": "Each species is calculated as one uncharged molecule in vacuum, in its lowest form found, whatever its form in a real solid, liquid or vapour. Molecules are chosen to fill series, and some have never been made.", "series": ["Loss of NMe2 from M(NMe2) as a radical, in the gas", "Loss of X from AlX as a radical, in the gas", "Loss of NMe2 from Al(NMe2)ₙ as a radical, in the gas"], "method": {"program": "The DFT code, in Gaussian basis sets, with all electrons and scalar relativity (X2C).", "structures": "Shapes, conformers and spins were searched with the learned potential OrbMol-v2. The lowest few of each spin were then relaxed in PBE0-D3(BJ), which also gave the harmonic vibrations. That used x2c-TZVPPall on C and H, and the energies' basis on other atoms.", "energies": "Single points on those structures, each with a search for lower electronic states, in x2c-TZVPPall (quadruple zeta from K on) with added diffuse functions, and with no counterpoise correction. Open shells are unrestricted, and so is a singlet where that lowers it. Each species has the spin that is lowest in ωB97M-V, which is the main method. ωB97M(2) is a double hybrid.", "CCSD(T)": "On restricted Hartree–Fock orbitals, in x2c-TZVPPall, plus MP2's change on going to x2c-QZVPPall with added diffuse functions. Hf to Hg instead have cc-pwCVTZ-PP and cc-pwCVQZ-PP, with core potentials. The valence is correlated, with any shells just under it, and the rest is frozen. It isn't extrapolated to a complete basis.", "thermal_terms": "An ideal gas at 1 bar, of rigid rotors with PBE0-D3(BJ)'s unscaled harmonic vibrations. The entropy of modes under about 100 cm⁻¹ is damped by Grimme's formula. Only one conformer counts, so entropies and free energies of floppy molecules are rough. All the methods share these terms, and the spin–orbit shift.", "charges_and_bond_orders": "Intrinsic charges and spin populations come from the DFT code's own form of intrinsic atomic orbitals, and bond orders are Wiberg–Mayer indices in similar orbitals.", "spin_orbit_coupling": "Only degenerate radicals' first-order lowering is counted, from their PBE0 orbitals, or for a free atom from the DFT code's built-in PBE atom."}, "check_against_measurements": "This reaction counts as unchecked, as the check had too few cases like it. On 36 measured main-group bond enthalpies (nearly all to H, halogens or alkyls, and none of them to Ga or In), ωB97M-V is off by a mean of 10 kJ/mol (3.1%), and passes the marks that were set beforehand.", "check_of_the_search": "Of 139 random reactions that were searched again, with 2.5 times the effort and other random starts, 0 of 263 species and 2 of 32 saddles came out over 4 kJ/mol lower. The largest fall in a barrier was 41 kJ/mol (13%). The reaction enthalpies moved by a mean of 0.1 kJ/mol (0.04%). That leaves out 1 whose repeat hadn't ended.", "products_less_reactants": {"enthalpy_at_298_K_kJ_per_mol": {"ωB97M-V": 373.1, "PBE0-D3(BJ)": 353.7, "r²SCAN-D4": 347.4, "ωB97M(2)": 375.0, "CCSD(T)": 368.3}, "agreement": "The 5 values agree on its sign. They span 28 kJ/mol, or 7% of ωB97M-V's.", "its_parts_kJ_per_mol": {"ωB97M-V electronic energy": 380.1, "spin–orbit shift": -0.9, "PBE0-D3(BJ) zero-point energy": -10.6, "heating to 298 K": 4.6}, "PBE0-D3(BJ)_entropy_at_298_K_J_per_mol_K": 140, "ωB97M-V_Gibbs_energy_at_1_bar_kJ_per_mol": {"298 K": 331, "500 K": 303, "700 K": 276}, "D3(BJ)_dispersion's_part_of_PBE0's_value_kJ_per_mol": 8.6}, "the_broken_bond_in_PBE0-D3(BJ)": {"ligand": "NMe2", "distances_Å": {"Al–N": 1.804}, "bond_order": 0.97, "relaxed_force_constant_N_per_m": 319, "ligand's_intrinsic_charge_e": -0.4, "ligand's_Bader_charge_e": -0.82, "electronic_energy_to_part_the_unrelaxed_fragments_kJ_per_mol": 360, "their_relaxation_afterwards_kJ_per_mol": {"the rest": 0, "the ligand": -2}}, "ceilings_on_the_rate": {"method": "A rough ceiling, as no path was searched: the equilibrium constant, times the rate at which the two products would rejoin if every collision of hard spheres 5 Å across did so, and at most kT/h. A barrier to rejoining, a change of spin or the need to line up makes the real rate lower, perhaps by powers of ten. It's the forward rate alone, in the high-pressure limit, so a small molecule at a reactor's pressure can be far slower, and a surface far faster. The rates aren't checked against measurements, and an error of 10 kJ/mol changes one 8-fold at 300 °C. The methods share their entropies, whose error can be tenfold too, and isn't in the spread.", "200 °C": {"log10_of_the_rate_per_s": {"ωB97M-V": -23.9, "PBE0-D3(BJ)": -21.8, "r²SCAN-D4": -21.1, "ωB97M(2)": -24.2, "CCSD(T)": -23.4}, "spread_across_methods_in_powers_of_ten": 3.1, "in_ωB97M-V": {"set_by": "the products' parting", "ΔH_kJ_per_mol": 374, "log10_of_the_prefactor_of_exp(−ΔH/RT)_per_s": 17.3}}, "300 °C": {"log10_of_the_rate_per_s": {"ωB97M-V": -16.8, "PBE0-D3(BJ)": -15.0, "r²SCAN-D4": -14.5, "ωB97M(2)": -17.0, "CCSD(T)": -16.4}, "spread_across_methods_in_powers_of_ten": 2.5, "in_ωB97M-V": {"set_by": "the products' parting", "ΔH_kJ_per_mol": 374, "log10_of_the_prefactor_of_exp(−ΔH/RT)_per_s": 17.3}}, "400 °C": {"log10_of_the_rate_per_s": {"ωB97M-V": -11.8, "PBE0-D3(BJ)": -10.3, "r²SCAN-D4": -9.8, "ωB97M(2)": -11.9, "CCSD(T)": -11.4}, "spread_across_methods_in_powers_of_ten": 2.1, "in_ωB97M-V": {"set_by": "the products' parting", "ΔH_kJ_per_mol": 374, "log10_of_the_prefactor_of_exp(−ΔH/RT)_per_s": 17.2}}}, "species": [{"species": "Al(NMe2)", "name": "(dimethylamido)aluminium", "formula": "C2H6AlN", "spin": "singlet", "spins_tried": ["singlet", "triplet"], "starts_relaxed": {"by the learned potential": 22, "by DFT, until clearly higher": 2}, "in_PBE0-D3(BJ)": {"bonds_to_the_centre": [{"ligand": "NMe2", "count": 1, "distances_Å": {"Al–N": 1.804}, "bond_order": 0.97, "relaxed_force_constant_N_per_m": 319, "ligand's_intrinsic_charge_e": -0.4}], "centre's_charge_e": {"intrinsic": 0.4, "Bader": 0.82}, "dipole_moment_D": 1.2, "highest_filled_level_eV": -6.14, "orbital_gap_eV": 4.86, "zero_point_energy_kJ_per_mol": 213.4, "entropy_at_298_K_J_per_mol_K": 304, "strongest_harmonic_infrared_bands_[cm⁻¹,km/mol]": [[620, 43], [991, 120], [2976, 187], [3014, 87], [3065, 58]], "atoms_Å": "Al 0.000 0.000 0.000; C 2.431 0.813 -1.279; N 1.032 0.486 -1.397; C 0.545 0.591 -2.750; H 3.060 0.149 -1.888; H 2.639 1.844 -1.597; H 2.764 0.718 -0.240; H -0.518 0.334 -2.799; H 1.078 -0.088 -3.431; H 0.656 1.608 -3.148"}}, {"species": "Al", "name": "aluminium atom", "formula": "Al", "spin": "doublet", "⟨S²⟩_in_ωB97M-V": 0.751, "spins_tried": ["doublet", "quartet"], "in_PBE0-D3(BJ)": {"centre's_intrinsic_spin_population": 1.0, "dipole_moment_D": 0.0, "highest_filled_level_eV": -3.89, "orbital_gap_eV": 1.89, "zero_point_energy_kJ_per_mol": 0.0, "entropy_at_298_K_J_per_mol_K": 165, "atoms_Å": "Al 0.000 0.000 0.000"}}, {"species": "NMe2", "name": "dimethylaminyl radical", "formula": "C2H6N", "smiles": "C[N]C", "spin": "doublet", "⟨S²⟩_in_ωB97M-V": 0.754}], "run_times": ["search over shapes, conformers and spins, with the learned potential OrbMol-v2, 2 runs (9 to 10 atoms): 11 to 18 s each on 4 vCPUs (AMD EPYC).", "PBE0-D3(BJ) relaxations and vibrations, in the DFT code, 3 runs (1 to 10 atoms): 5 to 83 s each on 4 vCPUs (AMD EPYC).", "single points in four functionals, with PBE0's charges and bond orders, in the DFT code, 3 runs (1 to 10 atoms): 9 to 58 s each on 4 vCPUs (AMD EPYC).", "CCSD(T) in a triple-zeta basis, and MP2 in a quadruple-zeta one, in the DFT code, 2 runs (9 to 10 atoms): 24 to 28 s each on 8 vCPUs (AMD EPYC).", "CCSD(T) in a triple-zeta basis, and MP2 in a quadruple-zeta one, in the DFT code (1 atoms): 4 s on 4 vCPUs (AMD EPYC).", "PBE0-D3(BJ) single points of the two unrelaxed fragments, in the DFT code (1 atoms): 8 s on 4 vCPUs (AMD EPYC)."]}